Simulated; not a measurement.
{"formula": "ZrTiBi4", "space_group": "I422", "property": "electric field gradients and quadrupole couplings", "method": {"name": "r²SCAN+rVV10", "program": "dft", "known_error": "In our tests on 74 crystals, 83 quadrupole couplings of various elements lay typically 10% from the measured ones, and within 25% four times in five, though small ones can be far off."}, "notes": ["The gradients are for atoms at rest. Vzz is the tensor's principal value of largest size. A coupling is the size of eQVzz/h, for the isotope's tabulated quadrupole moment Q (Stone, IAEA, INDC(NDS)-0833, 2021, and for Bi arXiv:2503.19488). The gradients are calculated with harder PAW data than usual, which can change the gradients at elements other than Bi by about a tenth.", "Spin–orbit coupling is left out, which can move the gradients at and beside Bi. In our tests it moved some heavy elements' by next to nothing, and Bi's in Bi₂Se₃ by over half."], "caution": "Some of these results are doubtful; see the notes after them.", "values": {"sites": {"Zr": {"Vzz_1e21_V_per_m2": -3.9, "asymmetry": 0.0, "isotope": "91Zr", "quadrupole_coupling_size_MHz": 16.6, "highest_NQR_line_MHz": 4.98}, "Ti": {"Vzz_1e21_V_per_m2": -3.04, "asymmetry": 0.0, "isotope": "49Ti", "quadrupole_coupling_size_MHz": 18.2, "highest_NQR_line_MHz": 3.89}, "Bi": {"Vzz_1e21_V_per_m2": -50.1, "asymmetry": 0.41, "Vzz_axis": "at 27° to its shortest bond (to Zr)", "isotope": "209Bi", "quadrupole_coupling_size_MHz": 511, "highest_NQR_line_MHz": 84.1}}}, "structure": {"cell": {"a": 7.056, "c": 6.063}, "sites": [["Zr", "2a", 0, 0, 0], ["Ti", "2b", 0, 0, 0.5], ["Bi", "8j", 0.346, 0.846, 0.25]], "relaxed_in": "r²SCAN+rVV10", "starting_structure": "a calculated one from the Open Quantum Materials Database"}, "ground_state": {"method": "r²SCAN+rVV10", "program": "dft", "energy_above_hull_meV_per_atom": 17, "magnetic_order": "none"}, "notes_on_the_results": {"notes": ["By Löwdin's projections, Bi's p orbital along the axis of Vzz holds 1.26 electrons, and the two across it 1.06 each on average. These counts move charge from anions to cations, so they compare only between sites with like neighbours, and to about 0.03 electron. In our tests an imbalance of under 0.2 electron followed the gradient poorly.", "At Zr and Ti, a coarser mesh of k-points may change the gradient by up to a quarter, or by 0.04 × 10²¹ V/m² where it is small.", "The remaining notes are on the crystal's structure and ground state.", "Spin–orbit coupling takes the ground state's density of states at the Fermi level from 0.32 to 0.49 per eV per atom."]}, "run_times": {"this_property": ["r²SCAN+rVV10 single point with electric field gradients (6 atoms, 14×14×14 k-mesh, 800 eV cutoff): 42 s on 16 vCPUs (AMD EPYC).", "r²SCAN+rVV10 single point with electric field gradients (6 atoms, 11×11×11 k-mesh, 800 eV cutoff): 83 s on 4 vCPUs (AMD EPYC).", "r²SCAN+rVV10 single point (6 atoms, 576 k-points): 27 s on 4 vCPUs (AMD EPYC).", "Together these used 19 vCPU-minutes."]}}